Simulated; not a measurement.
{"formula": "Sc2RuPd", "space_group": "P4/mmm", "property": "relaxed structure and formation energy", "method": {"name": "r²SCAN", "program": "dft", "known_error": "On alloys and other crystals with few anions or none in our tests, it missed measured formation enthalpies by 0.05 eV per atom and volumes by 1.5% on average. Its competing phases and elements may have used any of our builds. Put on one zero, their energies agreed within 0.13 meV per atom in nine of ten, but about one magnetic run in fifty ended in another state."}, "notes": ["A learned potential took the relaxation's first steps, and DFT finished it. No distortion of lower symmetry was looked for, except any that an order of spins or orbitals brings, so the crystal may be unstable against one.", "The hull is built from a list of measured and predicted phases of these elements, in the same method. Most of those were relaxed by a learned potential and then loosely by DFT, which in a few left the potential's cell as it was.", "In our tests the cohesive energies of 22 transition metals missed by 0.4 eV per atom on average, and a compound carries its elements' errors in proportion.", "The states at the Fermi level are averaged over about 0.1 eV.", "The formation energy is relative to hcp Sc (ferromagnetic in r²SCAN, unlike the real metal; the moments lower that metal by about 40 meV per Sc atom), hcp Ru and fcc Pd (ferromagnetic in r²SCAN, unlike the real metal; the moments lower that metal by about 10 meV per Pd atom)."], "structure": {"cell": {"a": 3.254, "c": 6.417}, "sites": [["Sc", "2g", 0, 0, 0.2377], ["Ru", "1c", 0.5, 0.5, 0], ["Pd", "1d", 0.5, 0.5, 0.5]], "relaxed_in": "r²SCAN", "before_relaxation": {"source": "a calculated one from the Open Quantum Materials Database", "space_group": "P4/mmm", "cell": {"a": 3.264, "c": 6.463}, "sites": [["Sc", "2g", 0, 0, 0.2372], ["Ru", "1c", 0.5, 0.5, 0], ["Pd", "1d", 0.5, 0.5, 0.5]]}}, "values": {"formation_energy_eV_per_atom": -0.846, "energy_above_hull_meV_per_atom": 0, "cohesive_energy_eV_per_atom": 5.46, "band_gap_eV": 0.0, "states_at_fermi_level_per_eV_per_atom": 0.26, "unenhanced_sommerfeld_coefficient_mJ_per_K2_per_mol_of_atoms": 0.61, "density_g_per_cm3": 7.27, "volume_Å3_per_atom": 16.98, "magnetic_order": "none", "dimensions_of_bonding": 3, "is_polar": false, "nearest_neighbours_Å": {"Sc–Ru": 2.76, "Sc–Pd": 2.85}, "neighbours": {"Sc": "4 Ru at 2.76 Å, 4 Pd at 2.85 Å and 6 Sc (1 at 3.05, 4 at 3.25 and 1 at 3.37 Å)", "Ru": "8 Sc at 2.76 Å and 2 Pd at 3.21 Å", "Pd": "8 Sc at 2.85 Å, 2 Ru at 3.21 Å and 4 Pd at 3.25 Å"}, "shortest_distances_of_other_pairs_Å": {"Ru–Ru": 3.25}, "lowest_mixture_of_other_formulas": [{"formula": "Sc3Ru2Pd", "space_group": "P4/mmm", "share_of_atoms": 0.5, "formation_energy_eV_per_atom": -0.766, "structure_is_from": "OQMD"}, {"formula": "Sc3RuPd2", "space_group": "P4/mmm", "share_of_atoms": 0.5, "formation_energy_eV_per_atom": -0.858, "structure_is_from": "OQMD"}], "energy_above_that_mixture_meV_per_atom": -34}, "notes_on_the_results": {"notes": ["Another structure of this formula, one from the Materials Project in space group Fm-3m, lies 44 meV per atom above the crystal.", "The relaxed crystal is itself among the listed phases, one from OQMD.", "No lower state came from starting with parallel spins.", "Its electrons could fill whole bands, but these overlap the next by at least 1.28 eV."]}, "run_times": {"relaxation_and_ground_state": ["The learned potential PET-MAD, first guess at the structure, which DFT may not use (4 atoms): 9 s on 4 vCPUs (AMD EPYC).", "r²SCAN single point, 4 runs (4 atoms): from 6 s (486 k-points, light settings) to 9 s (486 k-points, spin-polarised, light settings) on 4 vCPUs (AMD EPYC), summing to 31 s.", "r²SCAN relaxation (4 atoms, 512 k-points, 4 steps): 12 s on 4 vCPUs (AMD EPYC).", "r²SCAN relaxation (4 atoms, 3,150 k-points, 5 steps): 11 s on 16 vCPUs (AMD EPYC).", "r²SCAN single point with band energies (4 atoms, 648 k-points, bands at 277 k-points): 11 s on 4 vCPUs (AMD EPYC).", "Together these used 7.1 vCPU-minutes."]}}